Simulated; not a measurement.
{"formula": "Cu2Au2Sb", "space_group": "P4/mbm", "property": "plasma frequency and Fermi velocity", "method": {"name": "r²SCAN", "program": "The DFT code and BoltzTraP2 26.3.1", "known_error": "In our tests on 28 metals, its plasma frequencies missed the measured ones by 13% in the median and were mostly too high, most of all in the magnets Fe and FeSn, at 1.7 and 2.6 times the measured."}, "notes": ["BoltzTraP2 interpolated the bands from 315 irreducible k-points. The sums over the Fermi surface are at 300 K, without spin–orbit coupling. The plasma frequency is Drude's, unscreened. All electrons are taken to have one mean free path λ, which isn't calculated. Correlations that make electrons heavier are left out."], "values": {"plasma_frequency_eV": 5.96, "rms_fermi_velocity_1e5_m_per_s": 8.57, "resistivity_times_mean_free_path_1e-16_ohm_m2": 12.4, "lowest_plasma_frequency_eV": 5.43, "highest_plasma_frequency_eV": 6.21, "resistivity_times_mean_free_path_along_best_axis_1e-16_ohm_m2": 11.7, "resistivity_times_mean_free_path_along_worst_axis_1e-16_ohm_m2": 14.2}, "structure": {"cell": {"a": 6.984, "c": 3.438}, "sites": [["Cu", "4g", 0.1358, 0.6358, 0], ["Au", "4h", 0.3454, 0.8454, 0.5], ["Sb", "2a", 0, 0, 0]], "relaxed_in": "r²SCAN", "starting_structure": "a calculated one from the Alexandria database"}, "ground_state": {"method": "r²SCAN", "program": "dft", "energy_above_hull_meV_per_atom": 134, "magnetic_order": "none"}, "notes_on_the_results": {"notes": ["The plasma frequency is 6.21 eV in the ab plane and 5.43 along c, with a root mean square of 5.96. On their own k-mesh, these sums have 0.31 states per eV and atom at the Fermi level.", "The resistivity times λ is 11.7 × 10⁻¹⁶ Ω m² in the ab plane and 14.2 along c, with a harmonic mean of 12.4."]}, "run_times": {"this_property": ["r²SCAN single point with band energies (10 atoms, 252 k-points, bands at 60 k-points): 36 s on 4 vCPUs (Intel Xeon).", "r²SCAN single point with band energies, 4 runs (10 atoms, 252 k-points): from 9 s (bands at 315 k-points) to 24 s (bands at 320 k-points) on 16 vCPUs, summing to 60 s.", "BoltzTraP2, band interpolation and Boltzmann transport, 3 runs (10 atoms, 5 bands): from 13 s (60 irreducible k-points) to 14 s (315 irreducible k-points) on 4 vCPUs (AMD EPYC), summing to 41 s.", "Together these used 21 vCPU-minutes."]}}